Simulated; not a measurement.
{"property": "capture of carriers at a defect's level", "host": "4H-SiC", "formula": "SiC", "space_group": "P6_3mc", "defect": "B on a site of C next to a vacancy of Si", "symbol": "B_C–v_Si", "level": "(-2/-3)", "lies_on": "the hexagonal site of C and the quasi-cubic site of Si", "series": ["Capture at the levels of B_C–v_Si in 4H-SiC", "Capture at the (-2/-3) level of B_C in 4H-SiC, alone and with a neighbouring defect", "Capture at the (-2/-3) level of v_Si in 4H-SiC, alone and with a neighbouring defect"], "method": "Every value is calculated by DFT, and not measured, in our plane-wave PAW DFT code. Each is under its method's name: the screened hybrid HSE06; DD-r²SCAN, which is r²SCAN with a share of 1/ε∞ = 0.151 of unscreened exact exchange; the middle-range hybrid HISS; or plain r²SCAN, whose gap is too narrow. The cell has 160 sites, on r²SCAN's lattice, with a shifted 2×2×2 k-mesh and smooth cutoffs centred on 390 eV (HSE06, DD-r²SCAN, HISS and r²SCAN). Each charge's start came from a search of many sites, shapes and spins in r²SCAN and HSE06, on an earlier build. HSE06 relaxed those starts. To find two states that a downhill path joins, one charge's structure is then given the other charge and relaxed. Each method relaxed both states at those spins, and followed each along the line through the minima, with closed shells kept unpolarised. Lower electronic states were searched for at both minima's structures, and not at the other points. The points take a looser SCF tolerance than the default, which moved a test's energy by under 0.2 meV. Where the carrier leaves its orbital on the defect, the difference of the two curves is extended as a straight line. Levels have Kumagai and Oba's correction (Phys. Rev. B 89, 195205), and count from that method's own band edges. The ions beyond the cell are added, as a second vibration that a point charge displaces, to the relaxation energies, Huang–Rhys factors, light, barriers and cross-sections. Cross-sections follow Alkauskas, Yan and Van de Walle (Phys. Rev. B 90, 075202), on each method's anharmonic curves. All take HSE06's electron–phonon coupling with the bands within 26 meV of the edge, uncorrected for the cell's charge, and a point charge's Sommerfeld factor at HSE06's harmonic mean mass. That analysis is by our own code. There is no spin–orbit coupling, dispersion term, vibrational entropy or narrowing of the gap by vibrations.", "lab_check": {"result": "This kind missed most of the marks that were set before it was compared with measurements. Only its levels passed. The figures are HSE06's, mostly for Si, Ge and GaN, and no gate oxide or silicon nitride was checked.", "levels": "Passed in HSE06 and DD-r²SCAN, and missed in the other two. 55 of 57 were found, and missed by 0.13 eV on average (10% of the gap), and by up to 0.67. DD-r²SCAN's missed by 0.13, HISS's by 0.18 and r²SCAN's by 0.28. Differences within a host missed by 0.14 eV, which is 90% of their mean size, though those over 0.2 eV had the right sign in 93% of pairs. The only three in oxides (Ga₂O₃ and ZnO) were all about 0.4 eV too shallow (34 to 71% of their depth). HSE06's gaps of GaN and AlN are 8% too narrow, and the other hybrids' 5 to 16% too wide. Oxides' gaps may be further off.", "relaxation_energies": "Missed. 20 were too large by 0.17 eV on average (53% of the measured mean), as an offset and not a factor, and the other hybrids' were larger still. In GaN about 0.07 eV of that comes from how the measured ones are defined. Changes within a host were good to 28%, and those over 0.1 eV had the right sign in 96% of pairs. Ten phonon energies were 37% too low, largely as they leave out the ions beyond the cell.", "light": "Missed. All 16 energies were too low, by 0.45 eV on average (17%; DD-r²SCAN's missed by 12% and HISS's by 11%) and by up to 1.3 in ZnO, though changes over 0.2 eV within a host all had the right sign. Ten widths in GaN were within 11% on average, but their order was unreliable.", "cross_sections": "Missed badly. 30 of 44 got a value. The 16 that release under three times their relaxation energy were off by a median factor of 10, and by up to 10⁵. The other 14 were off by a median factor of about 6,000, and by up to 10¹⁰ or more, nearly all too low, as were all 7 at attractive centres.", "barriers": "Missed. The cross-sections' own had a value for only 11, which missed by 0.02 eV on average, or as much as their size. Of the 16 classical barriers on the curves, 8 were under 0.1 eV, and the rest were 0.12 to 2.3 eV. So a high barrier or a small cross-section here doesn't show that the real capture is slow."}, "known_error": "A random sample, of 69 levels of 25 defects, was repeated in HSE06 in a cell about twice as large, at one k-point. In gaps over 2 eV the levels moved by 0.3% of the gap on average, the relaxation energies by 1.5% of their mean and the barriers by 5% of theirs. In narrower gaps those were 1.3%, 7% and 27%, the last mostly in a few cases. Cross-sections typically moved under twofold, but at worst by over 10⁵ (in Ge). By the later, fuller set of those repeats, about one in nine distances between the minima, and one in seven Huang–Rhys factors, moved by 10% or more. Searching 26 crossings in all coordinates changed their barriers by about 20% of their mean, and lowered 5 by over 0.1 eV. In a small cell, VASP's HSE06 repeated 172 sums of the two relaxation energies to 0.3% of their mean in the wider gaps, and to 0.5% in the narrower. In one more it ended in another electronic state, and was 55% higher. A barrier that rests on an extended curve is rough. Searching 61 defects again, with three times the random moves, found a lower state at 7 of their 183 stable charges (4%).", "definitions": "Q is the mass-weighted distance along the straight line from the higher charge's minimum (x = 0) to the lower's (x = 1). A charge's relaxation energy is its energy at the other's structure above its own minimum. Its phonon energy is from the cell's curvature along Q about that minimum, and its Huang–Rhys factor counts the phonons in its relaxation. A barrier on the curves is the least classical energy at which the two states meet, with the carrier at its band's edge. Tunnelling or a crossing off the line can make a real activation energy far lower, and a repulsive centre's field adds to it. Marcus's is (released − λ)²/4λ, for the mean relaxation energy λ, where the two are within twofold. A capture is inverted if it releases more than the final charge's relaxation energy. Light's energies are vertical ones, between the level and that band's edge. They're given where they lie in the gap and both charges keep the carrier on the defect, and don't show that it glows. A width is at half height, for a Gaussian. It takes one vibration along the line for all those in the cell, and so is narrower than they would give wherever soft and stiff ones both take part. A cross-section is for direct capture by many phonons alone, into one final structure, and is the coefficient over √(3kT/m), with the density-of-states mass. It leaves out capture through excited or hydrogen-like states, other vibrations, Auger capture and light, so a real one can be far larger. The carrier is taken to be in its band, though many oxides trap holes by themselves. A host's atom between the sites, with an empty site beside it, has sometimes just swung aside by about 1 Å, with its bonds whole. A small v is a vacancy.", "notes_with_values_in_HSE06_unless_they_name_another_method": ["Some of these results are doubtful; see the notes after them."], "band_gap_eV": {"HSE06": 3.14, "DD-r²SCAN": 3.5, "HISS": 3.68, "r²SCAN": 2.61}, "level_above_valence_band_eV": {"HSE06": 2.64, "DD-r²SCAN": 2.82, "HISS": 3.0, "r²SCAN": 2.3}, "distance_between_the_minima_u½Å": {"HSE06": 0.7, "DD-r²SCAN": 0.73, "HISS": 0.78, "r²SCAN": 0.63}, "longest_move_of_an_atom_Å": {"HSE06": 0.07, "DD-r²SCAN": 0.07, "HISS": 0.08, "r²SCAN": 0.06}, "part_of_each_relaxation_energy_from_ions_beyond_the_cell_eV": 0.09, "states": [{"charge": -2, "net_spin_μB": 1, "structure_in_HSE06": "One B lies on a 4-fold site of C, with 3 Si at 1.94 to 1.96 Å. A 4-fold site of Si is empty, 1.84 Å from the B.", "relaxation_energy_eV": {"HSE06": 0.31, "DD-r²SCAN": 0.34, "HISS": 0.41, "r²SCAN": 0.27}, "phonon_energy_meV": {"HSE06": 62, "DD-r²SCAN": 64, "HISS": 66, "r²SCAN": 63}, "Huang_Rhys_factor": {"HSE06": 4.2, "DD-r²SCAN": 4.7, "HISS": 5.6, "r²SCAN": 3.6}}, {"charge": -3, "net_spin_μB": 0, "structure_in_HSE06": "One B lies on a 4-fold site of C, with 3 Si at 1.94 to 1.95 Å. A 4-fold site of Si is empty, 1.84 Å from the B.", "relaxation_energy_eV": {"HSE06": 0.34, "DD-r²SCAN": 0.37, "HISS": 0.42, "r²SCAN": 0.3}, "phonon_energy_meV": {"HSE06": 67, "DD-r²SCAN": 68, "HISS": 69, "r²SCAN": 67}, "Huang_Rhys_factor": {"HSE06": 4.5, "DD-r²SCAN": 4.8, "HISS": 5.6, "r²SCAN": 3.8}}], "electron_capture": {"reaction": "B_C–v_Si(-2) + e⁻ → B_C–v_Si(-3)", "centre": "repulsive", "energy_released_eV": {"HSE06": 0.5, "DD-r²SCAN": 0.68, "HISS": 0.68, "r²SCAN": 0.31}, "barrier_on_the_curves_eV": {"HSE06": 0.02, "DD-r²SCAN": 0.07, "HISS": 0.04, "r²SCAN": 0.0}, "Marcus's_barrier_eV": {"HSE06": 0.02, "DD-r²SCAN": 0.08, "HISS": 0.04, "r²SCAN": 0.0}, "emitted_light_eV": {"HSE06": 0.16, "DD-r²SCAN": 0.32, "HISS": 0.25}, "absorbed_light_that_frees_the_carrier_eV": {"HSE06": 0.81, "DD-r²SCAN": 1.02, "HISS": 1.08, "r²SCAN": 0.58}, "direct_multiphonon_cross_section_at_300_K_cm²": {"HSE06": 5.1e-20, "DD-r²SCAN": 2.6e-20, "HISS": 4.2e-20, "r²SCAN": 5.5e-20}, "its_range_among_the_hybrids_in_decades": 0.3, "in_HSE06": {"coupling_eV_per_u½Å": 0.014, "coupling_taken_at": "B_C–v_Si(-3)", "Sommerfeld_factor_at_300_K": 0.00034, "coefficient_at_300_K_cm³_per_s": 1e-12, "cross_section_cm²": {"150 K": 4.4e-21, "450 K": 1.6e-19}, "its_activation_energy_near_300_K_eV": 0.08}}, "hole_capture": {"reaction": "B_C–v_Si(-3) + h⁺ → B_C–v_Si(-2)", "centre": "attractive", "energy_released_eV": {"HSE06": 2.64, "DD-r²SCAN": 2.82, "HISS": 3.0, "r²SCAN": 2.3}, "barrier_rests_on_an_extended_curve_in": "HSE06, DD-r²SCAN, HISS and r²SCAN", "barrier_on_the_curves_eV": {"HSE06": "over 2.5", "DD-r²SCAN": "over 2.5", "HISS": "over 2.5", "r²SCAN": "over 2.5"}, "Marcus's_barrier_eV": {"HSE06": "over 2.5", "DD-r²SCAN": "over 2.5", "HISS": "over 2.5", "r²SCAN": "over 2.5"}, "emitted_light_eV": {"HSE06": 2.33, "DD-r²SCAN": 2.48, "HISS": 2.6, "r²SCAN": 2.03}, "its_width_at_0_K_eV": {"HSE06": 0.34, "DD-r²SCAN": 0.35, "HISS": 0.41, "r²SCAN": 0.33}, "absorbed_light_that_frees_the_carrier_eV": {"HSE06": 2.98, "DD-r²SCAN": 3.18, "HISS": 3.43, "r²SCAN": 2.59}, "doubts_on_the_cross_section": "In HSE06 the capture releases over three times its relaxation energy, where one vibration gives far too little, and other routes usually take over. An attractive centre often captures much faster through its hydrogen-like states.", "direct_multiphonon_cross_section_at_300_K_cm²": {"HSE06": "under 1e-24", "DD-r²SCAN": "under 1e-24", "HISS": "under 1e-24", "r²SCAN": "under 1e-24"}, "in_HSE06": {"coupling_eV_per_u½Å": 0.094, "coupling_taken_at": "B_C–v_Si(-2)", "Sommerfeld_factor_at_300_K": 40.0}}, "agreement_between_methods": {"the_level_lies": {"in the gap's upper half": "HSE06, DD-r²SCAN, HISS and r²SCAN"}, "the_lower_barrier_on_the_curves_is": {"the electron's": "HSE06, DD-r²SCAN, HISS and r²SCAN"}, "the_electron's_capture_is": {"inverted": "HSE06, DD-r²SCAN, HISS and r²SCAN"}, "the_hole's_capture_is": {"inverted": "HSE06, DD-r²SCAN, HISS and r²SCAN"}, "range_of_λ_among_the_hybrids_as_percent_of_its_mean": 25}, "atoms_in_HSE06": {"orbital_that_takes_the_carrier": "By Löwdin's projections at x = 0.5 and one k-point, which can make like atoms differ, it has 50% on C3 (mostly p) and 15% on C2 (mostly p), and 4% on the half of the atoms that is furthest from the defect.", "bonds_and_near_distances_that_change_most_Å_from_-2_to_-3": ["Si7–C3 1.842 → 1.786", "Si6–C3 1.838 → 1.784", "C3–B1 3.194 → 3.148", "Si5–C3 1.842 → 1.798", "C2–C1 3.324 → 3.361", "C1–B1 3.114 → 3.144", "Si6–C5 1.886 → 1.911", "C4–Si7 1.878 → 1.903", "C2–Si4 1.808 → 1.784"], "shortest_distances_between_a_vacancy's_neighbours_Å": ["C–B 3.11 → 3.14 (3.08 in the perfect crystal)", "C–B 3.13 → 3.16 (3.08 in the perfect crystal)", "C–B 3.19 → 3.15 (3.08 in the perfect crystal)", "C–C 3.33 → 3.35 (3.08 in the perfect crystal)", "C–C 3.32 → 3.36 (3.08 in the perfect crystal)", "C–C 3.34 → 3.36 (3.08 in the perfect crystal)"], "columns": "atom | place at x = 0, in Å from the defect's middle | move to x = 1, in Å | moments at x = 0 and 1, in μB | Bader charges likewise", "nearest_atoms": ["B1 | 0.75 0.44 -0.30 | 0.00 -0.01 -0.01 | -0.02 0.00 | -1.91 -1.90", "Si1 | 0.73 2.26 0.36 | -0.01 -0.01 0.00 | 0.00 0.00 | 2.73 2.72", "Si2 | 2.31 -0.50 0.37 | 0.00 -0.01 -0.01 | 0.00 0.00 | 2.72 2.72", "Si3 | 0.73 0.42 -2.26 | 0.00 -0.01 0.00 | 0.00 0.00 | 2.70 2.70", "C1 | -0.70 -0.43 2.31 | -0.01 0.02 0.03 | 0.03 0.00 | -2.70 -2.74", "C2 | -2.38 0.52 -0.40 | -0.03 0.03 0.00 | 0.11 0.00 | -2.65 -2.74", "C3 | -0.74 -2.38 -0.40 | 0.02 0.03 0.00 | 0.52 0.00 | -2.31 -2.74", "Si4 | -2.28 2.19 0.28 | -0.01 0.00 0.00 | 0.01 0.00 | 2.87 2.88", "Si5 | -2.29 -3.08 0.30 | 0.06 0.02 -0.03 | 0.04 0.00 | 2.87 2.86", "Si6 | 0.80 -3.09 0.32 | -0.04 0.01 -0.04 | 0.04 0.00 | 2.87 2.88", "Si7 | -0.76 -2.21 -2.23 | 0.01 -0.01 0.05 | 0.05 0.00 | 2.86 2.86", "C4 | -0.79 -0.46 -2.90 | 0.00 -0.01 0.00 | 0.01 0.00 | -2.86 -2.87", "C5 | 0.80 -3.10 2.20 | 0.00 0.00 -0.01 | 0.00 0.00 | -2.87 -2.87"]}, "curves_in_HSE06": {"columns": "x | Q in u½Å | the cell's energy in eV above its own minimum, of B_C–v_Si(-2) | of B_C–v_Si(-3). Brackets mark a point that the curve leaves out, as one charge's electrons are changing their state there or before it, and a dash one that wasn't obtained.", "points": ["-3.44 | -2.41 | 2.587 | 4.251", "-2.49 | -1.75 | 1.391 | 2.756", "-1.62 | -1.14 | 0.595 | 1.611", "-0.78 | -0.55 | 0.140 | 0.772", "0.00 | 0.00 | 0.000 | 0.252", "0.25 | 0.18 | 0.014 | 0.143", "0.50 | 0.35 | 0.057 | 0.064", "0.75 | 0.53 | 0.127 | 0.016", "1.00 | 0.70 | 0.219 | 0.000", "1.74 | 1.22 | (0.524) | 0.146", "2.49 | 1.75 | – | 0.610", "3.23 | 2.27 | – | 1.409", "4.00 | 2.81 | – | 2.610"]}, "host_crystal": {"primitive_cell_Å": ["3.0779 0.0000 0.0000", "-1.5390 2.6655 0.0000", "0.0000 0.0000 10.0772"], "supercell_matrix": [[0, 4, 0], [2, -1, -1], [-5, -2, 0]], "nearest_image_Å": 12.3, "means_over_directions_in_r²SCAN": {"optical_permittivity": 6.64, "static_permittivity": 10.0, "mean_longitudinal_optical_phonon_meV": 121}, "masses_of_one_band_and_valley_in_HSE06": {"electron": {"density_of_states": 0.35, "harmonic_mean": 0.34}, "hole": {"density_of_states": 1.6, "harmonic_mean": 0.68}}}, "notes_on_the_results": {"notes_with_values_in_HSE06_unless_they_name_another_method": ["The search for starts, in HSE06 or r²SCAN, met a state well under its own lowest B_C–v_Si(-2), at this charge or another, in which the host had rearranged further or another defect had formed. That state wasn't taken as a start.", "When the lowest B_C–v_Si(-2) was given an electron, it relaxed to a state 0.06 eV above the lowest B_C–v_Si(-3), which lies on the hexagonal site of C and the quasi-cubic site of Si."]}, "run_times": ["HSE06 relaxation and search for lower electronic states in our DFT code, 4 runs (159 atoms): 20 to 35 s each on one H100.", "HSE06 in our DFT code: both charges' relaxations, the points of both curves, and the searches for lower electronic states (159 atoms): 175 s on one H100.", "HSE06 relaxation of the perfect supercell, and band edges in the primitive cell, in our DFT code (160 atoms): 12 s on one H200.", "HSE06 electron–phonon couplings with the band edges in our DFT code (159 atoms): 118 s on one H100.", "DD-r²SCAN in our DFT code: both charges' relaxations, the points of both curves, and the searches for lower electronic states (159 atoms): 208 s on one H100.", "DD-r²SCAN relaxation of the perfect supercell, and band edges in the primitive cell, in our DFT code (160 atoms): 15 s on one H100.", "HISS in our DFT code: both charges' relaxations, the points of both curves, and the searches for lower electronic states (159 atoms): 224 s on one H100.", "HISS relaxation of the perfect supercell, and band edges in the primitive cell, in our DFT code (160 atoms): 33 s on one H200.", "r²SCAN in our DFT code: both charges' relaxations, the points of both curves, and the searches for lower electronic states (159 atoms): 1,602 s on 32 vCPUs (AMD EPYC 9845).", "r²SCAN relaxation of the perfect supercell, and band edges in the primitive cell, in our DFT code (160 atoms): 17 s on 32 vCPUs (AMD EPYC)."]}